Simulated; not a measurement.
{"formula": "Cr2VSe4", "space_group": "C2/m", "property": "magnetic ordering temperature, exchange couplings and magnons", "method": {"name": "r²SCAN linear response, with a classical Monte Carlo", "program": "The DFT code and UppASD 6.0.2"}, "notes": ["These values belong to the calculated collinear order, which may well not be the real one, and another order would have others.", "The spins are turned slightly, with all the electrons free to relax, and the energy is mapped on E = −Σ J e·e over pairs of unit vectors, so a positive J favours parallel spins.", "The model leaves out anisotropy, which can hold a collinear order against a small gain.", "The Curie–Weiss temperature is much rougher than an ordering temperature, and can have the wrong sign where couplings compete.", "A coupling's neighbours are the number of such pairs that an atom of its first site has, on average.", "With the same couplings, quantum spins S would have mean-field and Curie–Weiss temperatures (S + 1)/S times as large as these classical ones.", "The remaining notes are on the crystal's structure and ground state.", "r²SCAN can choose the wrong magnetic order, or give one to a crystal that really has none."], "caution": "Some of these results are doubtful; see the notes after them.", "structure": {"cell": {"a": 13.459, "b": 3.613, "c": 6.381, "beta": 117.82}, "sites": [["Cr", "4i", 0.2546, 0, 0.271], ["V", "2a", 0, 0, 0], ["Se", "4i", 0.1268, 0, 0.4579], ["Se", "4i", 0.367, 0, 0.0338]], "relaxed_in": "r²SCAN", "starting_structure": "a calculated one from the Open Quantum Materials Database"}, "values": {"neel_temperature_K": null, "mean_field_temperature_K": null, "curie_weiss_temperature_K": 114, "model_keeps_the_order": false, "magnon_bandwidth_meV": null, "mean_spins_with_what_they_induce_μB": {"Cr": 2.85, "V": 2.59}, "chief_couplings": [{"pair": "Cr–V", "distance_Å": 3.03, "neighbours": 1, "spins": "opposed", "J_meV": -26.6}, {"pair": "Cr–V", "distance_Å": 4.63, "neighbours": 2, "spins": "half opposed", "J_meV": 6.7}, {"pair": "Cr–V", "distance_Å": 4.72, "neighbours": 1, "spins": "parallel", "J_meV": 7.2}, {"pair": "Cr–V", "distance_Å": 4.72, "neighbours": 1, "spins": "parallel", "J_meV": 5.2}, {"pair": "Cr–V", "distance_Å": 4.74, "neighbours": 2, "spins": "half opposed", "J_meV": 4.5}, {"pair": "Cr–Cr", "distance_Å": 3.49, "neighbours": 1, "spins": "parallel", "J_meV": 12.1}, {"pair": "Cr–Cr", "distance_Å": 3.49, "neighbours": 1, "spins": "opposed", "J_meV": 4.5}, {"pair": "Cr–Cr", "distance_Å": 3.61, "neighbours": 2, "spins": "opposed", "J_meV": 5.5}, {"pair": "Cr–Cr", "distance_Å": 3.85, "neighbours": 2, "spins": "half opposed", "J_meV": 6.4}, {"pair": "Cr–Cr", "distance_Å": 6.07, "neighbours": 1, "spins": "parallel", "J_meV": 5.8}, {"pair": "V–V", "distance_Å": 3.61, "neighbours": 2, "spins": "opposed", "J_meV": -26.8}]}, "ground_state": {"method": "r²SCAN", "program": "dft", "energy_above_hull_meV_per_atom": 0, "magnetic_order": "antiferromagnetic"}, "notes_on_the_results": {"notes": ["In this calculation it is an insulator.", "All of one atom's couplings add up to: Cr +46.2, V +139 meV. In such a sum each counts as positive where it favours this order. The model fades them out between 7 and 14 Å, and each sum is of the faded ones, though the chief couplings are given whole. Pairs that the crystal's symmetry relates have different couplings in this order, which no Heisenberg model on a rigid lattice would give. One cause may be that the order strains the cell, so that the pairs' lengths differ from those listed by up to 0.03 Å. The couplings are therefore averaged for all but the magnons, and then add up to: Cr +36.8, V +134 meV. In the model, parallel spins lie 22 meV per spin above this order, with the structure held.", "Cooled in UppASD, the model ends in a spiral or canted state, 0.62 meV per spin below this order. That gain is 1.8% of the cooled state's energy. In that state the Cr–V pairs at 4.63 Å that are opposed in this order have a mean cosine of +0.83, and the Cr–V pairs at 4.63 Å that are parallel in this order have a mean cosine of −0.76.", "In a classical Monte Carlo (UppASD) the cooled state orders at 126 K, against 345 K in mean field. Since that state isn't the collinear order that was calculated, neither of its temperatures is given as a value. Couplings from small turns may not hold so far from the calculated order, so they suggest only that turning some spins would lower it.", "The response is on a k-mesh of 120 points, with a smearing of 0.05 eV.", "For Cr, Mn, Fe and Ni, r²SCAN's couplings are usually too strong (judging by Alaei et al., arXiv:2504.15764). Classical spins order too low, which partly hides that in the temperature.", "The remaining notes are on the crystal's structure and ground state.", "In its magnetic order, a distortion strains the crystal by up to 0.3% and shifts atoms by up to 0.03 Å, which is averaged out in the structure that is given.", "Without a U, the gap in r²SCAN of a compound with moments on an open d shell can be several times too narrow."]}, "run_times": {"this_property": ["r²SCAN single point (14 atoms, 60 k-points, spin-polarised, light settings): 6 s on 16 vCPUs (AMD EPYC).", "r²SCAN single point with exchange couplings (14 atoms, 120 k-points, spin-polarised): 2.8 min on 16 vCPUs (Intel Xeon).", "UppASD, classical Heisenberg Monte Carlo temperature scan with the model's ground state and spin waves (6 spins and 772 couplings per cell, supercells of some thousands of spins): 2.9 min on 2 vCPUs (AMD EPYC).", "Together these used 51 vCPU-minutes."]}}